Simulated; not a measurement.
{"formula": "AlP3O9", "space_group": "Cc", "property": "electric field gradients and quadrupole couplings", "method": {"name": "r²SCAN", "program": "dft", "known_error": "In our tests on 74 crystals, 83 quadrupole couplings of various elements lay typically 10% from the measured ones, and within 25% four times in five, though small ones can be far off."}, "notes": ["The gradients are for atoms at rest. Vzz is the tensor's principal value of largest size. A coupling is the size of eQVzz/h, for the isotope's tabulated quadrupole moment Q (Stone, IAEA, INDC(NDS)-0833, 2021). A site's number counts its element's sites in the structure's order.", "The remaining notes are on the crystal's structure and ground state.", "A crystal with this formula and space group has been made, but this one began from another, predicted structure, and needn't have the same arrangement of atoms.", "The gap in r²SCAN is typically 20 to 30% too narrow, by our tests."], "caution": "Some of these results are doubtful; see the notes after them.", "values": {"sites": {"Al": {"Vzz_1e21_V_per_m2": 0.63, "asymmetry": 0.35, "Vzz_axis": "towards a neighbouring O", "isotope": "27Al", "quadrupole_coupling_size_MHz": 2.24, "highest_NQR_line_MHz": 0.658}, "P1": {"Vzz_1e21_V_per_m2": -6.68, "asymmetry": 0.59}, "P2": {"Vzz_1e21_V_per_m2": -6.48, "asymmetry": 0.92}, "P3": {"Vzz_1e21_V_per_m2": -7.01, "asymmetry": 0.58}, "O1": {"Vzz_1e21_V_per_m2": 9.85, "asymmetry": 0.04, "isotope": "17O", "quadrupole_coupling_size_MHz": 6.1, "highest_NQR_line_MHz": 1.83}, "O2": {"Vzz_1e21_V_per_m2": 10.1, "asymmetry": 0.11, "isotope": "17O", "quadrupole_coupling_size_MHz": 6.27, "highest_NQR_line_MHz": 1.88}, "O3": {"Vzz_1e21_V_per_m2": 10.2, "asymmetry": 0.24, "isotope": "17O", "quadrupole_coupling_size_MHz": 6.31, "highest_NQR_line_MHz": 1.87}, "O4": {"Vzz_1e21_V_per_m2": 14.7, "asymmetry": 0.28, "isotope": "17O", "quadrupole_coupling_size_MHz": 9.13, "highest_NQR_line_MHz": 2.7}, "O5": {"Vzz_1e21_V_per_m2": 15.9, "asymmetry": 0.14, "isotope": "17O", "quadrupole_coupling_size_MHz": 9.83, "highest_NQR_line_MHz": 2.94}, "O6": {"Vzz_1e21_V_per_m2": 15.2, "asymmetry": 0.18, "isotope": "17O", "quadrupole_coupling_size_MHz": 9.4, "highest_NQR_line_MHz": 2.8}, "O7": {"Vzz_1e21_V_per_m2": 10.3, "asymmetry": 0.07, "isotope": "17O", "quadrupole_coupling_size_MHz": 6.36, "highest_NQR_line_MHz": 1.91}, "O8": {"Vzz_1e21_V_per_m2": 10.6, "asymmetry": 0.18, "isotope": "17O", "quadrupole_coupling_size_MHz": 6.55, "highest_NQR_line_MHz": 1.95}, "O9": {"Vzz_1e21_V_per_m2": 10.4, "asymmetry": 0.09, "isotope": "17O", "quadrupole_coupling_size_MHz": 6.44, "highest_NQR_line_MHz": 1.93}}}, "structure": {"cell": {"a": 12.877, "b": 6.328, "c": 9.251, "beta": 126.28}, "sites": [["Al", "4a", 0, 0.2403, 0], ["P", "4a", 0.133, 0.1017, 0.8203], ["P", "4a", 0.2439, 0.4596, 0.7402], ["P", "4a", 0.3652, 0.0895, 0.6772], ["O", "4a", 0.0253, 0.1203, 0.837], ["O", "4a", 0.1094, 0.0323, 0.1719], ["O", "4a", 0.1476, 0.4017, 0.0905], ["O", "4a", 0.171, 0.3312, 0.8008], ["O", "4a", 0.2623, 0.0386, 0.0041], ["O", "4a", 0.2851, 0.2933, 0.6552], ["O", "4a", 0.3576, 0.4392, 0.4027], ["O", "4a", 0.4011, 0.0322, 0.3383], ["O", "4a", 0.4703, 0.1514, 0.6628]], "relaxed_in": "r²SCAN", "starting_structure": "a calculated one from the Alexandria database"}, "ground_state": {"method": "r²SCAN", "program": "dft", "energy_above_hull_meV_per_atom": 12, "magnetic_order": "none"}, "notes_on_the_results": {"notes": ["By Löwdin's projections, Al's p orbital along the axis of Vzz holds 0.40 electrons, and the two across it 0.40 each on average. These counts move charge from anions to cations, so they compare only between sites with like neighbours, and to about 0.03 electron. In our tests an imbalance of under 0.2 electron followed the gradient poorly.", "Where the asymmetry is near 1, Vzz's sign and axis say little.", "The remaining notes are on the crystal's structure and ground state.", "The crystal lies 12 meV per atom above another structure of this formula, a measured one (COD 2225399) in space group P2_1/c."]}, "run_times": {"this_property": ["r²SCAN single point with electric field gradients (26 atoms, 144 k-points): 14 s on 16 vCPUs (AMD EPYC).", "r²SCAN single point (26 atoms, 144 k-points): 18 s on 16 vCPUs (AMD EPYC).", "Together these used 8.5 vCPU-minutes."]}}